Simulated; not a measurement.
{"property": "XPS core-level shifts at a defect", "host": "monoclinic HfO₂", "formula": "HfO2", "space_group": "P2_1/c", "defect": "Nb on a site of Hf next to an interstitial F", "symbol": "Nb_Hf–F_i(0)", "charge": 0, "series": ["Core-level shifts of F in monoclinic HfO₂", "Core-level shifts of Nb in monoclinic HfO₂", "Core-level shifts of the host's atoms around a guest on a site of Hf next to an interstitial F in monoclinic HfO₂"], "method": "Every value is calculated by DFT, and not measured, in the plane-wave PAW program VASP 6.6.1. The cell has 144 sites, on a lattice from r²SCAN in our DFT code, with one mean-value k-point, a cutoff of 410 eV and the PAW files F, Hf_sv_GW, Nb_sv and O. The start is the lowest state of this charge in an earlier search of many sites, shapes and spins, in r²SCAN and HSE06. Its relaxation is in the meta-GGA r²SCAN, as a closed shell. That state's bonds, charges and core levels are used to choose at most three atoms, within 5.5 Å of the defect. On that structure, r²SCAN, the screened hybrid HSE06 and the GGA PBEsol give each one's binding energy as the difference of two total energies (ΔSCF), without and with a whole core hole. Its electron leaves the cell, the valence electrons relax, and the atoms and the other core electrons are held. The hole has no spin, and there is no spin–orbit coupling. Such an energy holds a constant of the PAW file, so only its shift is given, from a reference in the same supercell. Our own code aligns each cell with the perfect one by its far atoms' core levels, and takes out the potential of a charged defect's images, as Kumagai and Oba's point charges (Phys. Rev. B 89, 195205) in the crystal's calculated static permittivity. Bader charges are from critic2, with the smooth valence density summed in the whole density's basins, so they can differ from all-electron ones. The warm-ups start from neutral atoms' density, which in a charged cell draws a harmless warning from VASP's mixer (BRMIX).", "definitions": "A positive shift is to a higher binding energy. It's that between two peaks of one sample, with one Fermi level, in the limit of few defects. A defect that moves the Fermi level also moves all the peaks together, which isn't counted. A charged defect's own potential is counted, with no screening by free carriers or by a nearby defect of the other sign. The initial-state part is from the Kohn–Sham core level in the ground state, and the screening part is the rest, which is negative where the electrons screen the hole better than at the reference. The final state is the one that an SCF with a closed shell reached, and there are no satellites, widths or intensities. Few atoms lie beside a dilute defect, so a shift doesn't show that its peak could be seen. A small v is a vacancy.", "lab_check": "This method missed its lab check, whose mark was a mean miss of 25%. On 36 shifts of a host's atom with one or two known bonds changed, r²SCAN's mean miss was 0.63 eV, or 56% of the measured shifts' mean size (59% in HSE06 and 52% in PBEsol). Of the 34 that were measured at 0.3 eV or more, it gave 33 the right sign and 1 almost no shift, but it gave the smaller shift of Si–H in silicon the wrong sign. All are lines of O, C, Si, Ge or As, so no metal's line was checked, and none was measured at a lone defect in a bulk crystal. They are of the same bond at a surface, at an interface or in a film, where its strain, screening and charge differ. Our shift was too large in 13 of the 14 where our defect was charged (mostly O–H), and too small in 15 of the 22 where it was neutral. On 6 shifts between two forms of a guest, mostly in heavily doped or implanted samples, r²SCAN's mean miss was 2.55 eV (89%), with every sign right. Most of that miss is from two shifts in SiO₂ between forms of opposite charge, which it made about 2.5 times too large.", "known_error": "In our tests in r²SCAN, a cell about twice as large moved 35 shifts at 16 charged defects by a mean 0.02 eV (1.5% of their mean size) and at most 0.08, and 12 shifts at 6 neutral ones by a mean 0.04 eV (6%) and at most 0.15, at a deep defect in silicon. A cutoff of 600 eV with harder PAW files for the light elements moved 20 shifts by a mean 0.01 eV (0.7%). Like atoms' core levels in the perfect cells differ by up to 0.04 eV, and mostly by under 0.01, so a shift of under 0.1 eV means little. Searching 61 defects again, with three times the random moves, found a lower state at 7 of their 183 stable charges (4%).", "lines": [{"line": "F 1s", "atom": "F1", "which": "the defect's own F", "neighbours_in_r²SCAN": "3 Hf at 2.14 to 2.46 Å and 6 O at 2.26 to 2.57 Å", "Bader_charge_in_r²SCAN_e": -0.79, "against": "the line of F_O(+1) in the same crystal", "shift_eV": {"r²SCAN": -2.01, "HSE06": -2.07, "PBEsol": -1.9}, "agreement_between_methods": "The three methods agree on the sign. They span 0.17 eV, or 9% of their mean size.", "parts_in_r²SCAN_eV": {"initial_state": -1.81, "screening": -0.2}, "alignment_and_images_included_in_r²SCAN_eV": -0.13, "reference_sites_in_r²SCAN": [{"neighbours": "3 Hf at 2.15 to 2.28 Å and 6 O at 2.48 to 2.77 Å", "Bader_charge_e": -0.79}]}, {"line": "Nb 3d", "atom": "Nb2", "which": "the defect's own Nb", "neighbours_in_r²SCAN": "7 O at 1.90 to 2.26 Å", "Bader_charge_in_r²SCAN_e": 2.81, "against": "the line of Nb_Hf(+1) in the same crystal", "shift_eV": {"r²SCAN": -0.31, "HSE06": -0.32, "PBEsol": -0.3}, "agreement_between_methods": "The three methods agree on the sign. They span 0.02 eV, or 6% of their mean size.", "parts_in_r²SCAN_eV": {"initial_state": -0.32, "screening": 0.01}, "alignment_and_images_included_in_r²SCAN_eV": -0.14, "reference_sites_in_r²SCAN": [{"neighbours": "7 O at 1.93 to 2.24 Å", "Bader_charge_e": 2.83}]}, {"line": "O 1s", "atom": "O4", "which": "the O whose bonds the defect changes most, or one of several such, which is on or near a site of its own, 1.9 Å from the nearest part of the defect", "neighbours_in_r²SCAN": "1 Nb at 1.95 Å and 2 Hf at 2.11 to 2.15 Å", "Bader_charge_in_r²SCAN_e": -1.22, "against": "the line of O on the same kind of site in the perfect crystal", "shift_eV": {"r²SCAN": 0.33, "HSE06": 0.37, "PBEsol": 0.31}, "shift_from_the_mean_line_of_all_its_sites_eV": {"r²SCAN": 0.09, "HSE06": 0.11, "PBEsol": 0.07}, "agreement_between_methods": "The three methods agree on the sign. They span 0.06 eV, or 18% of their mean size.", "parts_in_r²SCAN_eV": {"initial_state": 0.55, "screening": -0.22}, "alignment_and_images_included_in_r²SCAN_eV": 0.06, "reference_sites_in_r²SCAN": [{"share": 0.5, "neighbours": "4 Hf at 2.14 to 2.25 Å", "Bader_charge_e": -1.35, "shift_from_the_mean_eV": 0.24}, {"is_this_atom's": true, "share": 0.5, "neighbours": "3 Hf at 2.04 to 2.14 Å", "Bader_charge_e": -1.29, "shift_from_the_mean_eV": -0.24}]}], "structure_in_r²SCAN": {"shape": "One F lies between the sites, with 3 Hf at 2.14 to 2.46 Å and 6 O at 2.26 to 2.57 Å. One Nb lies on a 7-fold site of Hf, with 7 O at 1.90 to 2.26 Å. Those two atoms are 3.57 Å apart.", "largest_force_eV_per_Å": 0.03, "triplet_above_the_closed_shell_at_this_structure_and_k_point_eV": 3.82, "nearest_and_most_shifted_atoms": {"columns": "atom, x, y and z (Å from the defect's middle), Bader charge (e), and initial-state shift (eV; F 1s, Hf 4f, Nb 3d and O 1s) from its own site in the perfect crystal, or for one of the defect's own atoms from its reference", "rows": ["F1 -0.898 1.335 -0.771 -0.79 -1.81", "Nb2 0.898 -1.334 0.772 +2.81 -0.32", "O3 -0.781 -0.453 0.683 -1.19 +0.52", "O4 -0.151 -2.853 1.391 -1.22 +0.55", "O5 0.205 -1.939 -1.069 -1.24 +0.34", "O6 1.548 0.148 2.073 -1.31 +0.35", "O7 2.466 -2.370 -0.218 -1.32 +0.22", "Hf8 -1.919 1.356 1.109 +2.68 +0.17", "O9 2.040 -2.291 2.335 -1.32 +0.34", "O10 -0.091 0.249 -2.578 -1.26 -0.39", "O11 1.945 0.233 -0.484 -1.34 +0.07", "Hf12 -1.460 -0.766 -1.449 +2.67 +0.29", "O13 -2.692 2.860 -0.245 -1.33 -0.16", "O14 0.294 3.411 -1.262 -1.28 -0.15", "Hf15 1.250 1.705 -1.917 +2.67 +0.31", "O16 -3.103 0.255 -0.468 -1.35 -0.09"]}, "references": {"F_O(+1)": "One F lies on a 3-fold site of O, with 3 Hf at 2.15 to 2.28 Å and 6 O at 2.48 to 2.77 Å. The site of O that holds F is of kind 2 of 2, which has 3 Hf at 2.04 to 2.14 Å in the perfect crystal.", "Nb_Hf(+1)": "One Nb lies on a 7-fold site of Hf, with 7 O at 1.93 to 2.24 Å."}, "primitive_cell_Å": ["5.1136 0.0000 -0.0068", "0.0000 5.1816 0.0000", "-0.8647 0.0000 5.2237"], "supercell_matrix": [[-1, 2, -1], [1, 2, 1], [2, -1, -1]], "nearest_image_Å": 12.4}, "run_times": ["r²SCAN relaxation in VASP, with core levels and a triplet's single point, 2 runs (144 to 145 atoms): 909 to 1,141 s each on 16 vCPUs (AMD EPYC).", "r²SCAN relaxation of the perfect cell in VASP, with core levels and Bader charges (144 atoms): 341 s on 16 vCPUs (AMD EPYC).", "r²SCAN relaxation in VASP, with core levels, a triplet's single point and Bader charges (144 atoms): 707 s on 16 vCPUs (AMD EPYC).", "r²SCAN single point in VASP, and its Bader charges in critic2, 4 runs (144 to 145 atoms): 192 to 326 s each on 16 vCPUs (AMD EPYC, Intel Xeon).", "r²SCAN single points without a core hole and with each, in VASP, from a semilocal warm-up, 4 runs (144 to 145 atoms): 610 to 1,195 s each on 16 vCPUs (AMD EPYC, Intel Xeon).", "HSE06 single point without a core hole, in VASP, from a semilocal warm-up, 4 runs (144 to 145 atoms): 1,096 to 3,835 s each on 16 vCPUs (AMD EPYC, Intel Xeon).", "HSE06 single point with a core hole, in VASP, from a semilocal warm-up, 7 runs (144 to 145 atoms): 1,254 to 1,711 s each on 16 vCPUs (AMD EPYC, Intel Xeon).", "PBEsol single points without a core hole and with each, in VASP, from a semilocal warm-up, 4 runs (144 to 145 atoms): 345 to 669 s each on 16 vCPUs (AMD EPYC).", "PBEsol single point without a core hole, in VASP, from a semilocal warm-up (144 atoms): 222 s on 16 vCPUs (AMD EPYC)."]}